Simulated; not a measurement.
{"formula": "Ni2Mn3O8", "space_group": "C2/m", "property": "band gap", "method": {"name": "HSE06, without phonons or spin–orbit coupling", "program": "dft", "known_error": "In our tests on 44 magnetic insulators of 3d metals, HSE06 missed the measured gap, mostly an edge of absorption, by 0.7 eV on average, and was usually too wide."}, "notes": ["The least direct gap is taken within one spin.", "HSE06's band edges were sought on its k-mesh, at points where the ground state's bands lie at or near their edges, and where its own levels pointed to a narrower gap. So a place that symmetry doesn't fix is usually taken from those bands, and is only rough.", "Excitations within a partly filled d shell can absorb light far below this gap.", "Coordinates of k are in the reciprocal axes of the conventional cell.", "The remaining notes are on the crystal's structure and ground state.", "r²SCAN+U can choose the wrong magnetic order, or give one to a crystal that really has none."], "values": {"band_gap_eV": 2.85, "gap_type": "between opposite spins", "valence_top_at": "near k = (0.25, 0, 0.19)", "conduction_bottom_at": "zone-boundary point k = (1, 0, −0.5)", "least_direct_gap_eV": 3.07, "least_direct_gap_at": "near k = (0.29, 0.34, 0.19)", "sizes_of_the_largest_moments_within_atomic_spheres_μB": {"Mn": 2.61, "Ni": 1.67}}, "structure": {"cell": {"a": 9.403, "b": 5.69, "c": 4.875, "beta": 96.67}, "sites": [["Ni", "4i", 0.29, 0, 0.9431], ["Mn", "2a", 0, 0, 0], ["Mn", "4h", 0, 0.2563, 0.5], ["O", "4i", 0.1034, 0, 0.3501], ["O", "4i", 0.3916, 0, 0.617], ["O", "8j", 0.117, 0.2289, 0.8498]], "relaxed_in": "r²SCAN+U (U = 2.4 eV on Ni and 1.7 eV on Mn)", "starting_structure": "a calculated one, made by putting other elements into a structure from the Materials Project or the Crystallography Open Database and relaxing it with the learned potential PET-OMat"}, "ground_state": {"method": "r²SCAN+U", "program": "dft", "energy_above_hull_meV_per_atom": 29, "band_gap_eV": 1.83, "magnetic_order": "ferrimagnetic"}, "notes_on_the_results": {"notes": ["The valence top is in the minority spin, and the conduction bottom in the other."]}, "run_times": {"this_property": ["HSE06 single point with band energies (13 atoms, 50 k-points, bands at 9 k-points, spin-polarised): 43 s on 16 vCPUs (AMD EPYC)."]}}